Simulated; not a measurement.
{"formula": "VFeZn2", "space_group": "I4/mmm", "property": "magnetic ground state among collinear orders", "method": {"name": "r²SCAN", "program": "dft", "known_error": "On metals of V to Ni other than oxides and halides in our tests, it told rightly whether a magnet has a net moment or is an antiferromagnet in 82 of 96, made strong magnets' net moments 14% too large on average, and gave moments to 13 of 22 that have no magnetic order. Its competing phases and elements may have used any of our builds. Put on one zero, their energies agreed within 0.13 meV per atom in nine of ten, but about one magnetic run in fifty ended in another state."}, "notes": ["The moments are spins alone, and a site's is that within a sphere whose radius is about 0.4 of its atom's shortest bond.", "The polarisation is averaged over about 0.1 eV.", "Moments that are too large can reverse the polarisation's sign, as they do in iron.", "r²SCAN puts the magnetic metals Cr, Fe and Co too low in energy beside many of their compounds, so one that has been made can seem unstable, most of all where that element is among its competing phases.", "In our tests r²SCAN made most magnetic metals' net moments too large, a few by over half. A weak moment can be several times too large, and even a large one may not be real."], "caution": "Some of these results are doubtful; see the notes after them.", "values": {"magnetic_order": "ferrimagnetic", "kind_of_order_is_decided_in_this_method": true, "net_moment_μB_per_formula_unit": 0.95, "magnetisation_T": 0.21, "site_moments_μB": {"V": -1.37, "Fe": 2.59}, "spin_polarisation_at_fermi_level_percent": 2, "list_of_orders": [{"order": "the ground state's order (spins opposed in all of the Fe–V pairs at 2.49 Å, none of the Fe–Fe pairs at 2.98 Å, none of the V–V pairs at 3.28 Å and none of the Fe–Fe pairs at 5.95 Å)", "energy_meV_per_magnetic_atom": 0}, {"order": "spins opposed in all of the Fe–V pairs at 2.49 Å, none of the Fe–Fe pairs at 2.98 Å, all of the V–V pairs at 3.28 Å and 1/3 of the Fe–Fe pairs at 5.95 Å", "energy_meV_per_magnetic_atom": 15.1}, {"order": "spins opposed in 3/4 of the Fe–V pairs at 2.49 Å, half of the Fe–Fe pairs at 2.98 Å, all of the V–V pairs at 3.28 Å and 5/6 of the Fe–Fe pairs at 5.95 Å", "energy_meV_per_magnetic_atom": 102}]}, "structure": {"cell": {"a": 4.209, "c": 11.899}, "sites": [["V", "4e", 0, 0, 0.138], ["Fe", "4d", 0, 0.5, 0.25], ["Zn", "4c", 0, 0.5, 0], ["Zn", "4e", 0, 0, 0.3704]], "relaxed_in": "r²SCAN", "starting_structure": "a calculated one from the Alexandria database"}, "ground_state": {"method": "r²SCAN", "program": "dft", "energy_above_hull_meV_per_atom": 47}, "notes_on_the_results": {"notes": ["By their coarse meshes of k-points, the list's energies can be several meV off.", "The crystal's relaxation moved far from the starting structure.", "Spins are opposed in all of the Fe–V pairs at 2.49 Å and in none of the Fe–Fe pairs at 2.98 Å.", "This is the lowest state found from 23 collinear starts. The list's distances and energies, per V or Fe atom, are from rougher runs with fewer k-points, on the structure relaxed from parallel spins. Some spins of a parallel start turned over by themselves, so there is no relaxed parallel state to compare with. The list leaves out further states, from +105 up."]}}